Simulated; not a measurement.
{"formula": "Tl4Sm3DyS8", "space_group": "R-3m", "property": "refractive index and optical absorption", "method": {"name": "r²SCAN+rVV10 by independent particles, moved to HSE06's gap, without excitons, local fields, phonons or spin–orbit coupling", "program": "our DFT code", "known_error": "We have no test with 4f electrons held in the core, and in our tests on 54 other crystals with direct gaps over 1.2 eV, it missed the refractive index measured below the gap by 3% on average."}, "notes": ["If p, d or f levels of Tl form a band edge, spin–orbit coupling mixes them, which can brighten a weak or forbidden transition, though not one that parity forbids, and can shrink the spread between polarisations. The 4f electrons of Sm and Dy are held in the core, so every transition from or to them is missing, and the real crystal can absorb light below these onsets.", "The onsets share the error of HSE06's gap. In our tests on six semiconductors with 4f electrons in the core, HSE06's gap was narrower than the measured one, mostly an edge of absorption, by 0.35 eV on average and by up to 0.6.", "Coordinates of k are in the reciprocal axes of the conventional cell.", "The remaining notes are on the crystal's structure and ground state.", "Sm and Dy are calculated as trivalent, with their 4f electrons held in the core, so those moments and levels are left out. Their PAW files are pslibrary's, regenerated with an added f projector that was set by agreement with VASP.", "Sm's empty 4f level may really lie below the conduction band, and narrow the gap.", "The gap in r²SCAN+rVV10 is typically 20 to 30% too narrow, by our tests.", "The ground state's values with spin–orbit coupling are our DFT code's without it, plus the changes that VASP finds in r²SCAN, since our DFT code can't add it with our PAW files that hold 4f electrons in the core."], "values": {"refractive_index_at_long_wavelengths": 2.59, "electronic_permittivity": 6.69, "refractive_index_at_589_nm": 2.77, "refractive_index_at_589_nm_by_polarisation": {"across c": 2.75, "along c": 2.82}, "birefringence_at_long_wavelengths": 0.054, "birefringence_at_589_nm": 0.069, "abbe_number": null, "onset_of_direct_absorption_at_1_per_μm_eV": 3.08, "onset_above_band_gap_eV": 0.94, "onset_of_direct_absorption_at_10_per_μm_eV": 3.76, "direct_absorption_at_589_nm_per_μm": 0, "efficiency_of_an_ideal_solar_cell_0.5_μm_thick_by_direct_absorption_percent": 2.7}, "structure": {"cell": {"a": 8.114, "c": 22.34}, "sites": [["Tl", "3a", 0, 0, 0], ["Tl", "9e", 0.5, 0, 0], ["Sm", "9d", 0.5, 0, 0.5], ["Dy", "3b", 0, 0, 0.5], ["S", "6c", 0, 0, 0.2351], ["S", "18h", 0.1641, 0.8359, 0.5676]], "relaxed_in": "r²SCAN+rVV10", "starting_structure": "a calculated one from the Alexandria database"}, "ground_state": {"method": "r²SCAN+rVV10", "program": "our DFT code", "energy_above_hull_meV_per_atom": 2, "magnetic_order_without_4f_moments": "none"}, "notes_on_the_results": {"notes": ["Every transition is moved up by 0.43 eV, which makes the least direct gap 2.22 eV, as in HSE06. The band gap in HSE06 is 2.14 eV, and without phonons nothing is absorbed between the two. The calculated cell is nearly 4 copies of a smaller one, whose bands it folds together, so the least direct gap here may be an indirect gap of that smaller cell.", "The transition across r²SCAN+rVV10's least direct gap, at the zone-boundary point k = (0, 0, 1.5) in this cell's folded zone, is forbidden or nearly so: its Kane energy 2|p|²/m is under 0.01 eV. The first transition at that point whose mean Kane energy is 1 eV or more lies 0.80 eV higher.", "Direct absorption that is under 1 per μm, but can still matter in a thick piece, begins at the least direct gap of 2.22 eV.", "Some polarisation reaches 1 per μm at 3.04 eV, and at 3.21 eV all of them do, a spread of 0.18 eV. By axis, it is first reached at 3.21 eV across c and 3.04 eV along c.", "Up to 9 eV, the mean ε₂, smoothed by 0.1 eV, has peaks of 14 at 5.1 eV and 3.4 at 8.1 eV.", "The mean index rises by 0.1586 from 656 to 486 nm, for an Abbe number of 11.2, which doesn't count, since the crystal absorbs at or near those wavelengths.", "Sunlight (AM1.5G) offers 11.7 mA/cm² above the band gap of 2.14 eV, of which a film 500 nm thick on a mirror, with no reflection at its front, absorbs 1.6 by direct transitions. With only the radiative loss of a perfect absorber with that gap, a film's efficiency would be 2.7%."]}, "run_times": {"this_property": ["Our DFT code, HSE06 single point with band energies (16 atoms, 25 k-points, bands at 3 k-points): 1.9 min on 16 vCPUs (Intel Xeon).", "Our DFT code, r²SCAN+rVV10 single point with independent-particle optics (16 atoms, 50 k-points, 169 bands, k·p interpolation between the k-points): 3.5 min on 4 vCPUs (Intel Xeon).", "Our DFT code, r²SCAN+rVV10 single point with independent-particle optics (16 atoms, 50 k-points, 1 k-point for the optics, 49 empty bands): 55 s on 4 vCPUs (Intel Xeon).", "Together these used 48 vCPU-minutes."]}}